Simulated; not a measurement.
{"formula": "Cu2MgIn2S5", "space_group": "Cm", "property": "Seebeck coefficient against doping and temperature", "of": {"carriers": "electrons"}, "method": {"name": "Boltzmann equation at a constant relaxation time, on HSE06's bands with spin–orbit coupling, as our own script fitted them to its levels and r²SCAN's", "program": "The DFT code and BoltzTraP2 26.3.1", "known_error": "In our tests on 16 doped crystals with gaps under 1 eV in r²SCAN, it missed 66 measured coefficients by 20 μV/K in the median, and nine in ten by under 70."}, "notes": ["BoltzTraP2 interpolated the bands from 287 k-points that symmetry leaves distinct, and misses further points near the edges by about 1 meV.", "Each mass is that of one parabolic band with as many electrons and the same conductivity or Seebeck coefficient.", "The values without an axis are for grains of all orientations side by side. In so low a symmetry the axes are the conductivity's principal ones, which are found anew at each doping and temperature.", "While one sign of carrier conducts, the coefficient depends on how the relaxation time changes with energy, and not on its length. The second set of values has scattering in proportion to the density of states, which in doped crystals missed measurements by more, nearly always falling short, and sometimes had the wrong sign.", "The highest power factor is sought among the dopings of 10¹⁷ to 10²¹ per cm³ that give the coefficient the carriers' own sign, and leave the Fermi level within 0.5 eV of the gap.", "Doping only moves the Fermi level in the static crystal's bands, which is crude at 10²¹ per cm³. Phonon drag and polarons are left out, and whether the crystal can be so doped or so heated isn't calculated.", "The remaining notes are on the crystal's structure and ground state.", "r²SCAN puts Cu's and Ag's filled d levels too high, so such a compound's gap is typically 0.6 to 1.1 eV too narrow, and can close."], "caution": "Some of these results are doubtful; see the notes after them.", "values": {"net_doping_per_cm3": [1e+18, 1e+19, 1e+20, 1e+21], "seebeck_coefficient_microvolt_per_K": {"300 K": [-281, -112, -31, null], "600 K": [-373, -187, -61, null], "900 K": [-430, -238, -90, null]}, "seebeck_coefficient_with_scattering_by_density_of_states_microvolt_per_K": {"300 K": [-228, -73, -9, null], "600 K": [-316, -134, -20, null], "900 K": [-367, -178, -35, null]}, "seebeck_coefficient_by_axis_microvolt_per_K": {"best conducting": {"300 K": [-280, -113, -32, null], "600 K": [-374, -188, -64, null], "900 K": [-432, -242, -96, null]}, "second": {"300 K": [-282, -112, -30, null], "600 K": [-372, -186, -60, null], "900 K": [-428, -237, -89, null]}, "third": {"300 K": [-281, -112, -30, null], "600 K": [-372, -186, -58, null], "900 K": [-427, -236, -84, null]}}, "conductivity_over_relaxation_time_1e18_per_ohm_m_s": {"300 K": [0.14, 1.3, 9.9, null], "600 K": [0.13, 1.2, 9.6, null], "900 K": [0.12, 1.2, 9.2, null]}, "conductivity_over_relaxation_time_by_axis_1e18_per_ohm_m_s": {"best conducting": {"300 K": [0.15, 1.4, 11, null], "600 K": [0.14, 1.3, 10, null], "900 K": [0.13, 1.2, 10, null]}, "second": {"300 K": [0.15, 1.4, 10, null], "600 K": [0.13, 1.3, 9.8, null], "900 K": [0.12, 1.2, 9.4, null]}, "third": {"300 K": [0.13, 1.2, 8.8, null], "600 K": [0.12, 1.1, 8.6, null], "900 K": [0.11, 1.0, 8.1, null]}}, "undoped_seebeck_coefficient_microvolt_per_K": {"900 K": -467}, "undoped_seebeck_coefficient_with_scattering_by_density_of_states_microvolt_per_K": {"900 K": -696}, "undoped_seebeck_coefficient_by_axis_microvolt_per_K": {"best conducting": {"900 K": -188}, "second": {"900 K": -622}, "third": {"900 K": -755}}, "undoped_conductivity_over_relaxation_time_1e18_per_ohm_m_s": {"900 K": 0.0025}, "undoped_conductivity_over_relaxation_time_by_axis_1e18_per_ohm_m_s": {"best conducting": {"900 K": 0.0033}, "second": {"900 K": 0.0023}, "third": {"900 K": 0.0019}}, "undoped_carriers_of_each_sign_per_cm3": {"900 K": 1.7e+16}, "fermi_level_above_the_conduction_band_bottom_eV": {"300 K": [-0.01, 0.08, 0.34, null], "600 K": [-0.09, 0.05, 0.33, null], "900 K": [-0.19, 0.0, 0.31, null]}, "conductivity_mass_in_electron_masses": {"300 K": [0.2, 0.21, 0.29, null], "600 K": [0.22, 0.23, 0.29, null], "900 K": [0.24, 0.24, 0.31, null]}, "seebeck_mass_in_electron_masses": {"300 K": [0.19, 0.19, 0.22, null], "600 K": [0.2, 0.2, 0.22, null], "900 K": [0.2, 0.21, 0.23, null]}, "highest_power_factor_over_relaxation_time_1e10_W_per_m_K2_s": {"300 K": 1.7, "600 K": 4.6, "900 K": 8.2}, "doping_at_that_power_factor_per_cm3": {"300 K": 7e+18, "600 K": 2e+19, "900 K": 4e+19}, "seebeck_coefficient_at_that_power_factor_microvolt_per_K": {"300 K": -136, "600 K": -137, "900 K": -137}, "gap_of_these_bands_eV": 1.26}, "structure": {"cell": {"a": 20.493, "b": 3.955, "c": 5.513, "beta": 105.53}, "sites": [["Cu", "2a", 0, 0, 0], ["Cu", "2a", 0.1956, 0, 0.1993], ["Mg", "2a", 0.4039, 0, 0.4137], ["In", "2a", 0.596, 0, 0.6058], ["In", "2a", 0.7974, 0, 0.8161], ["S", "2a", 0.0983, 0, 0.3319], ["S", "2a", 0.2946, 0, 0.5332], ["S", "2a", 0.4984, 0, 0.7833], ["S", "2a", 0.6975, 0, 0.9841], ["S", "2a", 0.904, 0, 0.1547]], "relaxed_in": "r²SCAN", "starting_structure": "a calculated one, made by putting other elements into a structure from the Materials Project or the Crystallography Open Database and relaxing it with the learned potential PET-OMat"}, "ground_state": {"method": "r²SCAN", "program": "dft", "energy_above_hull_meV_per_atom": 23, "magnetic_order": "none"}, "notes_on_the_results": {"notes": ["The bands are r²SCAN's, corrected by a fit to HSE06's own levels at 48 k-points. Near the edges the fit misses a point that is left out of it by about 4 meV, on average.", "The bands have a gap of 1.26 eV, against a gap of 0.41 eV in r²SCAN with spin–orbit coupling.", "Within 0.3 eV of their bottom, the conduction bands have minima at Γ (one valley). Near the valence band's top the fit misses one of HSE06's own levels by 29 meV.", "The undoped values hang on the gap, and the coefficient above all on the assumption that electrons and holes have the same relaxation time. At 900 K they hold only for a perfect crystal, since a real one's defects can outnumber so few carriers. At 300 and 600 K the gap is too wide for the sums to give them.", "A null Seebeck coefficient at one doping is where the Fermi level would lie over 0.5 eV beyond the gap, which wasn't calculated."]}, "run_times": {"this_property": ["r²SCAN+SOC single point with band energies, 7 runs (10 atoms, 100 k-points): from 18 s (bands at 8 k-points) to 53 s (bands at 111 k-points) on 16 vCPUs (AMD EPYC), summing to 4.2 min.", "Gaussian-process model of a hybrid's correction to the bands, 3 runs: 2 to 3 s each on 4 vCPUs (Intel Xeon), summing to 8 s.", "HSE06+SOC single point with band energies, 2 runs (10 atoms, 15 k-points, light settings): 3.9 min (bands at 23 k-points) and 4.0 min (bands at 19 k-points) on 16 vCPUs (AMD EPYC).", "BoltzTraP2, band interpolation and Boltzmann transport (10 atoms, 12 bands, 287 irreducible k-points): 19 s on 4 vCPUs (Intel Xeon).", "BoltzTraP2, band interpolation and search for valleys (10 atoms, 12 bands, 287 irreducible k-points): 16 s on 4 vCPUs (Intel Xeon).", "Together these used 3.3 vCPU-hours."]}}